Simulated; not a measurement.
{"formula": "OsAl2", "space_group": "I4/mmm", "property": "relaxed structure and ground state", "method": {"name": "r²SCAN+D4", "program": "dft", "in_general": "The crystal is relaxed with density functional theory in a plane-wave PAW code, using r²SCAN+D4, with spin. That is r²SCAN, a meta-GGA functional, with the D4 correction for dispersion forces. DFT starts from a learned potential's guess (PET-MAD or PET-OMat) where that lies near the starting structure, and from the starting structure too where the guess goes far. A few collinear magnetic orders are tried wherever a moment survives, and the relaxation keeps the starting symmetry unless such an order lowers it. All this is at 0 K, for perfectly ordered crystals, without zero-point energy, spin–orbit coupling or a Hubbard U. D4 adds an attraction between pairs of atoms, whose strength goes by their elements, their numbers of neighbours and their estimated charges, and a term for triples. For many elements the pairs' strength can change abruptly with the number of neighbours, which put steps of up to 40 meV per atom in the energies of their measured crystals as we scaled the cells. Such steps turned up with Be, Na, Mg, K, Ca, Cr, Mn, Fe, Co, Ni, Rb, Sr, Tc, Ru, Pd, In, Sn, Cs, Ba, Eu, Re, Os, Tl and Pb, though seldom with some of them. Smaller ones, of up to about 7 meV per atom, also turned up with some of the other elements, most often Mo and W."}, "notes": ["The dispersion term of r²SCAN+D4 can change abruptly with an atom's number of neighbours. As we scaled measured crystals' cells, this put steps of up to 13 meV per atom in the energies of some with Os. We didn't check this crystal or its elements' references for such a step. One could make its cell and energy wrong."], "values": {"volume_Å3_per_atom": 13.69, "density_g_per_cm3": 9.87, "formation_energy_eV_per_atom": -0.642, "band_gap_eV": 0.46, "least_direct_gap_eV": 1.48, "magnetic_order": "none"}, "structure": {"cell": {"a": 3.149, "c": 8.287}, "sites": [["Os", "2a", 0, 0, 0], ["Al", "4e", 0, 0, 0.3385]], "relaxed_in": "r²SCAN+D4", "starting_structure": "a calculated one from the Materials Project", "before_relaxation": {"space_group": "I4/mmm", "cell": {"a": 3.155, "c": 8.303}, "sites": [["Os", "2a", 0, 0, 0], ["Al", "4e", 0, 0, 0.3387]]}}, "notes_on_the_results": {"notes": ["Relaxed OsAl₂: space group I4/mmm, 3 atoms in the primitive cell, 13.69 Å³ per atom, 9.87 g/cm³", "Neighbours: Os has 10 Al (8 at 2.60 and 2 at 2.81 Å) and 4 Os at 3.15 Å. Al has 5 Os (4 at 2.60 and 1 at 2.81 Å) and 5 Al (4 at 2.67 and 1 at 2.68 Å).", "Formation energy: −0.642 eV per atom, from hcp Os (space group P6_3/mmc) and fcc Al (space group Fm-3m).", "Magnetism: no moments survive from a start with parallel spins.", "Band gap (r²SCAN+D4): 0.46 eV, indirect, from a point near k = (0.22, 0.22, 0) to a point near k = (0.31, 0.31, 1). The least direct gap is 1.48 eV, at a point near k = (0.5, 0.37, 0.5). Here k is in the reciprocal axes of the conventional cell."]}, "run_times": {"this_calculation": ["r²SCAN+D4 single point, 3 runs (3 atoms): from 5 s (200 k-points, spin-polarised) to 6 s (864 k-points) on 4 vCPUs (Intel Xeon), summing to 17 s.", "r²SCAN+D4 relaxation (3 atoms, 512 k-points, 5 steps): 7 s on 4 vCPUs (Intel Xeon).", "r²SCAN+D4 single point with band energies, 3 runs (3 atoms, 512 k-points): from 4 s (bands at 47 k-points) to 7 s (bands at 286 k-points) on 4 vCPUs (Intel Xeon), summing to 15 s.", "Together these used 2.6 vCPU-minutes."]}}